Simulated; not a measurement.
{"formula": "Li2AgCrF8", "space_group": "Cmmm", "property": "Bader charges", "method": {"name": "r²SCAN+U (U = 1 eV on Cr), with Bader's analysis of the density", "program": "our DFT code", "known_error": "In our tests on over 100 crystals, our DFT code's and VASP's mean charges of an element differed by 0.01 e in the median, and by about 0.3 e at most, in perchlorates, where our DFT code's match a calculation with all the electrons."}, "notes": ["Sites are numbered by element in the order of the structure's list, and are given only where an element's atoms differ by 0.05 e or more.", "A Bader charge is not an oxidation state: in a salt it's usually smaller, and in an alloy it also counts how the atoms share the space.", "Our own script averages the atoms' charges, and gives any maximum of the density on a bond between two like atoms of a non-metal or metalloid to those atoms.", "The remaining notes are on the crystal's structure and ground state.", "r²SCAN+U can choose the wrong magnetic order, or give one to a crystal that really has none."], "caution": "The crystal's structure or ground state is in some doubt; see the notes after the results.", "structure": {"cell": {"a": 6.48, "b": 6.424, "c": 6.605}, "sites": [["Li", "4k", 0, 0, 0.2361], ["Ag", "2b", 0.5, 0, 0], ["Cr", "2c", 0.5, 0, 0.5], ["F", "4g", 0.1879, 0, 0], ["F", "4h", 0.2231, 0, 0.5], ["F", "8n", 0, 0.3022, 0.2977]], "relaxed_in": "r²SCAN+U (U = 1 eV on Cr)", "starting_structure": "a calculated one from the Alexandria database"}, "values": {"mean_charges_e": {"Li": 0.93, "Ag": 1.27, "Cr": 2.34, "F": -0.68}, "charges_of_unlike_sites_e": {"F1": -0.72, "F2": -0.65, "F3": -0.68}, "mean_basin_volumes_Å3": {"Li": 3.2, "Ag": 15.3, "Cr": 6.3, "F": 13.7}}, "ground_state": {"method": "r²SCAN+U", "program": "our DFT code", "energy_above_hull_meV_per_atom": 33, "magnetic_order": "antiferromagnetic"}, "notes_on_the_results": {"notes": ["The remaining notes are on the crystal's structure and ground state.", "The crystal has moments on Ag, which has no U, and in our tests on such compounds the gap in r²SCAN+U was typically a third of HSE06's."]}, "run_times": {"this_property": ["Our DFT code, r²SCAN+U single point with Bader charges (24 atoms, 140 k-points, spin-polarised): 43 s on 16 vCPUs (Intel Xeon)."]}}